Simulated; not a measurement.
{"formula": "ErCuSb2", "space_group": "P4/nmm", "property": "Seebeck coefficient against doping and temperature", "of": {"carriers": "holes"}, "method": {"name": "Boltzmann equation at a constant relaxation time, on r²SCAN's bands with spin–orbit coupling", "program": "VASP 6.6.1 and BoltzTraP2 26.3.1", "known_error": "In our tests on six undoped semimetals at 300 K, it had the wrong sign in four, and missed the measured coefficients by 9 to 177 μV/K. In later tests with our DFT code on ScAs and WSi₂, whose bands overlap by over 1 eV, it had the right signs, and missed their small coefficients by up to 7 μV/K. Our only test on a doped crystal whose bands overlap by over 0.1 eV in r²SCAN was Cu₃SbSe₄, which is really a semiconductor, and there it missed measured coefficients by up to 340 μV/K."}, "notes": ["The bands are VASP's, with its own PAW files, since our DFT code can't give spin–orbit coupling with the PAW files that we made to hold 4f in the core. So their gap without the coupling can differ from the ground state's.", "Each mass is that of one parabolic band with as many holes and the same conductivity or Seebeck coefficient. Those are of the holes alone, and count the undoped crystal's own among them.", "The values without an axis are for grains of all orientations side by side.", "While one sign of carrier conducts, the coefficient depends on how the relaxation time changes with energy, and not on its length. The second set of values has scattering in proportion to the density of states, which in doped crystals missed measurements by more, nearly always falling short, and sometimes had the wrong sign. Among undoped semimetals it had the measured sign in CoSi, NbP, NbAs, TaAs and ScAs, but on r²SCAN's bands not in Fe₂VAl.", "Doping only moves the Fermi level in the static crystal's bands, which is crude at 10²¹ per cm³. Phonon drag and polarons are left out, and whether the crystal can be so doped or so heated isn't calculated.", "The remaining notes are on the crystal's structure and ground state.", "Er is calculated as trivalent, with its 4f electrons held in the core, so their moment and levels are left out. Its PAW file is pslibrary's, regenerated with an added f projector that was set by agreement with VASP.", "The ground state's values with spin–orbit coupling are our DFT code's without it, plus the changes that VASP finds in r²SCAN, since our DFT code can't add it with our PAW files that hold 4f electrons in the core."], "caution": "Some of these results are doubtful; see the notes after them.", "structure": {"origin_choice": 2, "cell": {"a": 4.236, "c": 9.958}, "sites": [["Er", "2c", 0.25, 0.25, 0.2519], ["Cu", "2a", 0.75, 0.25, 0], ["Sb", "2b", 0.75, 0.25, 0.5], ["Sb", "2c", 0.25, 0.25, 0.8394]], "relaxed_in": "r²SCAN", "starting_structure": "a calculated one from the Materials Project"}, "values": {"seebeck_coefficient_microvolt_per_K": null}, "ground_state": {"method": "r²SCAN", "program": "our DFT code", "energy_above_hull_meV_per_atom": 9, "magnetic_order_without_4f_moments": "none"}, "notes_on_the_results": {"notes": ["The interpolation misses further points by about 17 meV, which is more than our check allows. So the figures are only a guide, and aren't counted as this crystal's values.", "The undoped crystal's own electrons and holes change the coefficient by 10 μV/K or more up to 10²¹ per cm³ at 300 K, up to 10²¹ at 600 K and up to 10²¹ at 900 K, and the second set's often at heavier doping and lower temperature too. Those values, of which some even have their sign reversed, hang on the overlap, and on giving electrons and holes the same relaxation time. r²SCAN can close a real gap.", "The bands have an overlap of 0.95 eV, against an overlap of 0.75 eV without spin–orbit coupling. A narrow gap or an overlap can change much with the method, and these results with it. The 4f electrons of Er are held in the core. That leaves out their moments, which would scatter the carriers, and their levels, which may lie in the gap and trap them.", "Within 0.3 eV of their top, the valence bands have maxima at a point near k = (0.06, 0.05, 0) (one valley, in one spin–orbit branch), at a point near k = (0.06, 0.06, 0) (4 valleys, in one spin–orbit branch, 0.01 eV lower), at Z (one valley, in one spin–orbit branch, 0.02 eV lower), at a point near k = (0.02, 0, 0.42) (one valley, in one spin–orbit branch, 0.04 eV lower) and further off at other points. Here k is in the reciprocal axes of the conventional cell. Valleys with a barrier of under 15 meV between them count as one. Where the coupling parts the spins, a valley that is named for a point may lie beside it.", "BoltzTraP2 interpolated the bands from 681 k-points that symmetry leaves distinct, and misses further points in and around the overlap by about 17 meV.", "If the real crystal has a gap, even HSE06 may leave it too narrow or closed, since the structure was relaxed without one, which can move the bonds that set it.", "The undoped values hang on the overlap, and the coefficient above all on the assumption that electrons and holes have the same relaxation time.", "No doping that was calculated gives the coefficient the carriers' own sign, so they have no power factor."]}, "run_times": {"this_property": ["VASP, r²SCAN single point, 2 runs (8 atoms): 93 s (32 k-points, light settings) and 7.0 min (256 k-points) on 4 vCPUs (AMD EPYC).", "VASP, r²SCAN single point with band energies (8 atoms, 256 k-points, bands at 85 k-points): 4.6 min on 16 vCPUs (AMD EPYC).", "VASP, r²SCAN+SOC single point with band energies, 4 runs (8 atoms, 294 k-points): from 19 min (bands at 40 k-points) to 78 min (bands at 264 k-points) on 16 vCPUs (AMD EPYC), summing to 3.4 h.", "BoltzTraP2, band interpolation and Boltzmann transport (8 atoms, 18 bands, 681 irreducible k-points): 24 s on 4 vCPUs (AMD EPYC).", "BoltzTraP2, band interpolation and search for valleys (8 atoms, 18 bands, 681 irreducible k-points): 19 s on 4 vCPUs (AMD EPYC).", "Together these used 56 vCPU-hours."]}}